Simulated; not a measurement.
{"formula": "K3NaMo2O8", "space_group": "C2/c", "property": "relaxed structure and formation energy", "method": {"name": "r²SCAN", "program": "dft", "known_error": "On oxides and halides in our tests, it missed measured formation enthalpies by 0.07 eV per atom and volumes by 1% on average. Its competing phases and elements may have used any of our builds. Put on one zero, their energies agreed within 0.13 meV per atom in nine of ten, but about one magnetic run in fifty ended in another state."}, "notes": ["A learned potential took the relaxation's first steps, and DFT finished it. No distortion of lower symmetry was looked for, except any that an order of spins or orbitals brings, so the crystal may be unstable against one.", "The hull is built from a list of measured and predicted phases of these elements, in the same method. Most of those were relaxed by a learned potential and then loosely by DFT, which in a few left the potential's cell as it was.", "In our tests the cohesive energies of 22 transition metals missed by 0.4 eV per atom on average, and a compound carries its elements' errors in proportion.", "A label such as K1 counts that element's sites, in the structure's order.", "The formation energy is relative to bcc K, bcc Na, bcc Mo and O₂ molecules.", "Our list of phases has no other structure of this formula, so none was compared.", "In a wide-gap oxide of Ti, V, Nb, Ta, Mo or W, the gap in r²SCAN is typically 0 to 15% below the measured edge of absorption, by our tests."], "values": {"formation_energy_eV_per_atom": -2.271, "energy_above_hull_meV_per_atom": 1, "cohesive_energy_eV_per_atom": 4.96, "band_gap_eV": 4.88, "gap_is_direct": false, "least_direct_gap_eV": 4.9, "density_g_per_cm3": 3.22, "volume_Å3_per_atom": 16.94, "magnetic_order": "none", "dimensions_of_bonding": 3, "is_polar": false, "nearest_neighbours_Å": {"Mo–O": 1.76, "Na–O": 2.38, "K–O": 2.57}, "neighbours": {"K1": "10 O at 2.72 to 3.45 Å", "K2": "9 O at 2.57 to 3.16 Å", "Na": "6 O (4 at 2.38 and 2 at 2.43 Å) [NaO₆ octahedron, angles 83 to 97°]", "Mo": "4 O (1 at 1.76 and 3 at 1.77 Å) [MoO₄ tetrahedron, angles 106 to 114°]", "O1": "1 Mo at 1.77 Å, 1 Na at 2.43 Å and 3 K (1 at 2.72, 1 at 3.01 and 1 at 3.10 Å)", "O2 and O4": "1 Mo at 1.77 Å, 1 Na at 2.38 Å and 4 K at 2.87 to 3.16 Å", "O3": "1 Mo at 1.76 Å and 3 K (1 at 2.57, 1 at 2.90 and 1 at 3.45 Å)"}, "shortest_distances_of_other_pairs_Å": {"K–Mo": 3.41, "K–Na": 3.61, "Na–Mo": 3.92}, "lowest_mixture_of_other_formulas": [{"formula": "K2MoO4", "space_group": "C2/m", "share_of_atoms": 0.75, "formation_energy_eV_per_atom": -2.282, "structure_is_from": "the Materials Project"}, {"formula": "Na2MoO4", "space_group": "Fd-3m", "share_of_atoms": 0.25, "formation_energy_eV_per_atom": -2.239, "structure_is_from": "the Materials Project"}], "energy_above_that_mixture_meV_per_atom": 1}, "measured": ["Measured at 290 K: a = 10.445 Å, b = 6.031 Å, c = 15.240 Å and β = 90.00° (Fábry et al., Acta Crystallographica B, 1997; COD 2101901). The relaxed volume is 1.2% smaller. In the measured cell, the relaxed fractional coordinates put every atom within 0.11 Å of its measured place.", "Measured: volume 17.14 Å³/atom (290 K, diffraction)."], "structure": {"cell": {"a": 10.372, "b": 6.02, "c": 15.19, "beta": 89.42}, "sites": [["K", "4e", 0, 0.0665, 0.25], ["K", "8f", 0.1733, 0.473, 0.5844], ["Na", "4a", 0, 0, 0], ["Mo", "8f", 0.1611, 0.4754, 0.8612], ["O", "8f", 0.0733, 0.2259, 0.8764], ["O", "8f", 0.079, 0.3109, 0.4196], ["O", "8f", 0.1751, 0.4425, 0.2503], ["O", "8f", 0.1861, 0.0511, 0.0886]], "relaxed_in": "r²SCAN", "before_relaxation": {"source": "a measured one from the Crystallography Open Database", "space_group": "C2/c", "cell": {"a": 10.445, "b": 6.031, "c": 15.24, "beta": 90}, "sites": [["K", "4e", 0, 0.0526, 0.25], ["K", "8f", 0.1711, 0.4778, 0.5847], ["Na", "4a", 0, 0, 0], ["Mo", "8f", 0.1628, 0.4809, 0.8605], ["O", "8f", 0.0806, 0.2317, 0.8805], ["O", "8f", 0.0822, 0.3046, 0.4163], ["O", "8f", 0.1724, 0.4502, 0.2498], ["O", "8f", 0.1842, 0.0394, 0.091]]}}, "notes_on_the_results": {"notes": ["Through its 6 O, Na shares corners with 6 Mo. Through its 4 O, Mo shares corners with 3 Na. That count leaves out K.", "The relaxed crystal is itself among the listed phases, one from the Materials Project, and the Materials Project or the COD lists a sample in its space group.", "No moments survive from a start with parallel spins.", "The band gap is indirect, from a point near k = (0, 0.14, 0) to the zone-boundary point k = (0.5, 0.5, 0.5). The least direct gap lies at the zone-boundary point k = (0.5, 0.5, 0.5). Here k is in the reciprocal axes of the conventional cell."]}, "run_times": {"relaxation_and_ground_state": ["The learned potential PET-MAD, first guess at the structure, which DFT may not use (28 atoms): 14 s on 4 vCPUs (Intel Xeon).", "r²SCAN single point, 2 runs (28 atoms): 9 s (24 k-points, spin-polarised) and 15 s (98 k-points) on 16 vCPUs (AMD EPYC).", "r²SCAN relaxation (28 atoms, 24 k-points, 5 steps): 14 s on 16 vCPUs (AMD EPYC).", "r²SCAN single point with band energies, 2 runs (28 atoms, 24 k-points): 14 s (bands at 46 k-points) and 17 s (bands at 51 k-points) on 16 vCPUs (AMD EPYC).", "Together these used 19 vCPU-minutes."]}}